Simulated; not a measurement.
{"formula": "Cu2ZnGeSe4", "space_group": "I-4", "property": "an insulator's quasiparticle gap, with spin–orbit coupling", "method": {"name": "G₀W₀ with spin–orbit coupling, starting from the crystal as relaxed in r²SCAN", "program": "dft", "run_in": "G₀W₀ with spin–orbit coupling", "as_run": ["G₀W₀ from r²SCAN, by the DFT code, on the structure that r²SCAN relaxed in the DFT code, with the screening's full dependence on frequency and without phonons. Each band edge is then moved as spin–orbit coupling moves it in r²SCAN."], "by_quantity": ["band gap, least direct gap: G₀W₀ from r²SCAN, plus r²SCAN's shift by spin–orbit coupling"], "in_general": "One step of many-body perturbation theory corrects the band edges, usually r²SCAN's. With elements beyond Ni, each then moves as spin–orbit coupling moves it in r²SCAN. Excitons and phonons are left out. On 23 heavy-atom crystals it missed measured gaps by 0.2 eV on average and 0.9 at worst, mostly too wide. Beyond those, CsF's was 0.8 too narrow. Those tests extrapolated the basis, where this calculation takes the DFT code's correction for it, and their errors needn't hold where compact d or f levels form a band edge. The DFT code calculates the quasiparticle levels, and r²SCAN's with and without the coupling. Our own scripts extrapolate the first in k-points, apply the DFT code's correction for the incomplete basis, interpolate them onto the crystal's denser bands, and add the coupling's effect.", "caveats": ["No parameter was fitted to measurement, but r²SCAN is G₀W₀'s usual start here because it came nearest to measured gaps in tests, which may have included this crystal."]}, "notes": ["G₀W₀ from r²SCAN, by the DFT code, on the structure that r²SCAN relaxed in the DFT code, with the screening's full dependence on frequency and without phonons. Each band edge is then moved as spin–orbit coupling moves it in r²SCAN."], "caution": "Some of these results are doubtful; see the notes after them.", "structure": {"cell": {"a": 5.599, "c": 11.109}, "sites": [["Cu", "2a", 0, 0, 0], ["Cu", "2c", 0, 0.5, 0.25], ["Zn", "2b", 0, 0, 0.5], ["Ge", "2d", 0, 0.5, 0.75], ["Se", "8g", 0.2462, 0.2452, 0.1256]], "relaxed_in": "r²SCAN", "starting_structure": "a calculated one from the Open Quantum Materials Database"}, "values": {"band_gap_by_G₀W₀_plus_r²SCAN's_shift_by_spin–orbit_coupling_in_eV": 0.88, "least_direct_gap_by_G₀W₀_plus_r²SCAN's_shift_by_spin–orbit_coupling_in_eV": 0.88, "excess_of_the_least_direct_gap_over_the_band_gap_by_G₀W₀_plus_r²SCAN's_shift_by_spin–orbit_coupling_in_eV": 0}, "notes_on_the_results": {"notes": ["Band gap in G₀W₀, with spin–orbit coupling: 0.88 eV, direct, at Γ. Without the coupling the band gap is 0.91 eV. The steps and the error that follow are of that gap.", "In r²SCAN, G₀W₀'s two edge states lie 0.31 eV apart. With bare exact exchange in place of r²SCAN's exchange and correlation they would lie 8.0 eV apart, so screening takes back 7.1 eV. The quasiparticles' weights Z are 0.67 at the top and 0.72 at the bottom.", "Convergence: 75 k-points, with the screening and the empty bands cut off at 100 eV, give an unconverged 0.60 eV between the final edge states. Extrapolating the mesh, from 32 and 75 points, changes that by +0.05 eV. The DFT code's own correction for the incomplete basis, taken from two further runs on that finer mesh, one without it and one with it and with the program's own choice of bands and screening cutoff, changes those states' separation by +0.26 eV. The numerical error is about ±0.25 eV, mostly from the basis. That error's share from the basis isn't measured for this crystal, but is taken as 40% of the correction, and at least 0.25 eV.", "The compact d levels of Cu and Zn converge very slowly with the basis in GW, so where they form a band edge, the gap rests on the DFT code's correction for that basis, and may be off by a few tenths of an eV. But its accuracy isn't established for Zn, where the error may be larger. With the coupling, r²SCAN's least direct gap is 0.28 eV. Its bands are taken not to be inverted, since the states on the gap's two sides don't exchange their weights on the elements."], "on_the_method": {"caveats": ["The compact d levels of Cu and Zn converge very slowly with the basis in GW, so where they form a band edge, the gap rests on the DFT code's correction for that basis, and may be off by a few tenths of an eV. But its accuracy isn't established for Zn, where the error may be larger.", "The numerical error is about ±0.25 eV, mostly from the basis. That error's share from the basis isn't measured for this crystal, but is taken as 40% of the correction, and at least 0.25 eV."], "uncertainty_of_the_calculation": {"band gap": "0.25 eV"}}}, "run_times": {"this_calculation": ["G₀W₀@r²SCAN quasiparticle energies with their ground state (8 atoms, 32 k-points, 459 bands, 100 eV screening cutoff): 27 s on 4 vCPUs (AMD EPYC).", "G₀W₀@r²SCAN quasiparticle energies with their ground state (8 atoms, 75 k-points, 459 bands, 100 eV screening cutoff): 20 s on 16 vCPUs (AMD EPYC).", "G₀W₀@r²SCAN quasiparticle energies without the basis correction, with their ground state (8 atoms, 75 k-points, 459 bands, 100 eV screening cutoff): 2.4 min on 16 vCPUs (Intel Xeon).", "G₀W₀@r²SCAN quasiparticle energies with the basis correction, with their ground state (8 atoms, 75 k-points, 306 bands, 100 eV screening cutoff): 1.8 min on 16 vCPUs (Intel Xeon).", "r²SCAN single point with band energies, 2 runs (8 atoms): 7 s (128 k-points, bands at 12 k-points) and 8 s (5×5×5 k-mesh, bands at 7 k-points) on 4 vCPUs (AMD EPYC).", "r²SCAN+SOC single point with band energies, 2 runs (8 atoms, 5×5×5 k-mesh): 11 s (with a search for the band edges over many further k-points) and 12 s (bands at 7 k-points) on 16 vCPUs (AMD EPYC).", "Together these used 81 vCPU-minutes."]}}